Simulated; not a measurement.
{"property": "migration barrier of a dopant or an impurity", "host": "BeO", "host_structure": "wurtzite", "guest": "F", "defect": "interstitial F", "charge": -1, "unpaired_electrons": 0, "choice_of_charge": "A rough first look in r²SCAN tried the charges +1 and −1. This one was taken as the lowest of those over part of the gap. It needn't be the stable one at a given Fermi level.", "definition": "The highest point of the lowest path that was found on which the guest can travel without end in at least one direction, counted from the defect's lowest form (a form is a relaxed local minimum), at a fixed charge and spin. As for diffusion in equilibrium, the path needn't pass through that form, though a guest that starts there has to get out of it first. The guest may take a host atom's site while that atom stays beside it (within 3.3 Å for the lowest form, unless the path has a lower one, and about 4.6 Å on the way, or 0.3 Å more in the larger cell). It leaves out the energy to form the defect, and any trapping at others.", "method": "Plane-wave PAW DFT in our DFT code, on the host's r²SCAN lattice, with the supercell fixed and all atoms free. Forms were relaxed from many starts and joined by climbing-image elastic bands, in r²SCAN at 420 eV, in 144 sites with one mean-value k-point. The search then went on from its low forms and hops in 432 sites with the Γ point. In all it took 73 relaxations and 44 bands in r²SCAN. r²SCAN's barrier is from single points on the deciding structures, at 520 eV with one mean-value k-point. HSE06's adds to each of those the change from r²SCAN to HSE06 in the 144-site cell, where both relaxed the forms and the bands. HSE06 had no search of its own. The barrier has no spin polarisation. Single points at 420 eV, with the searches' k-points, then tested the lowest form and the highest saddle against r²SCAN's triplet and, if that lay under 2.5 eV above, against a start with opposite spins. Warnings about magnetism can come from those. A charged cell has a uniform background, and no correction, which would nearly cancel in a barrier. There is no zero-point, thermal, spin–orbit or added dispersion term.", "known_errors": "Against measured barriers of interstitials, r²SCAN missed 13 in covalent semiconductors, mostly silicon, by 0.11 eV on average (at worst 0.75 too low); 5 of H, Li and He in TiO₂, SnO₂ and In₂O₃ by 0.42 eV on average (at worst 1.15 too low); and 10 loosely measured ones, most in nitrides, by 0.43 eV on average (at worst 1.15 too low). HSE06 did about as well. None was of a halogen or in HfO₂, ZrO₂ or Al₂O₃, and a measured barrier can include trapping or be along a harder direction. The search can miss a lower form or path. A second one, with other random starts and twice the effort, moved 3 of 97 barriers by over 0.1 eV. VASP, on the same structures, came within 0.02 eV of 18 r²SCAN barriers of closed-shell defects in hosts with a gap, on average, and 0.11 at worst.", "migration_barrier_eV": {"r2SCAN": 0.53, "HSE06": 0.47}, "r2SCAN_barrier_is_for_travel": "within the (0 0 1) plane", "directions": {"about": "These are r²SCAN's as relaxed, and those by extent count from form A. Directions and planes are in the conventional cell, and stand for their equivalents, which together may span more dimensions than one path does. All but the lowest had a lighter search, and so are upper bounds.", "r2SCAN_barriers_by_extent_of_travel_eV": {"within the (0 0 1) plane": 0.53, "in all three dimensions": 1.15}}, "path": {"about": "Structures and energies here are r²SCAN's as relaxed, before the final single points, and energies count from form A. A letter stands for all of a form's copies by symmetry, and a hop may be taken either way. Up to five of the lowest forms are listed, with those on the path. Other atoms than those named may lie well off their sites.", "forms": {"A": {"r2SCAN_energy_eV": 0.0, "is": "F between the sites. Nearest to the guest are 3 Be at 1.58 Å and 3 O at 2.09 Å."}, "B": {"r2SCAN_energy_eV": 0.14, "is": "F between the sites. Nearest to the guest are 1 Be at 1.49 Å, 2 Be at 1.86 Å and 1 O at 2.08 Å."}, "C": {"r2SCAN_energy_eV": 0.66, "is": "F 0.8 Å from a site of O, with a displaced O atom 2.0 Å from it. Nearest to the guest are 2 Be at 1.50 to 1.51 Å and 1 O at 2.05 Å."}, "D": {"r2SCAN_energy_eV": 0.73, "is": "F 1.0 Å from a site of O, with a displaced O atom 2.0 Å from it. Nearest to the guest are 2 Be at 1.48 to 1.51 Å and 1 O at 2.05 Å."}}, "hops": [{"hop": 1, "between": ["B", "A"], "largest_moves": "F by 2.3 Å", "r2SCAN_energies_along_it_eV": [0.14, 0.28, 0.53, 0.28, 0.14, 0.12, 0.0], "is_the_highest": true}], "a_sequence_of_hops_that_repeats": [1, 1], "at_the_highest_saddle": "Nearest to the guest are 1 Be at 1.42 Å, 1 Be at 1.65 Å and 2 O at 1.97 to 2.09 Å."}, "r2SCAN_as_relaxed_by_sites_in_the_supercell_eV": {"144": 0.53, "432": 0.53, "144, for the larger cell's form and saddle": 0.53}, "structures": {"about": "The cells are the host's r²SCAN ones. The atoms are those within 4.5 Å of the guest, in Å from it, as r²SCAN relaxed them. The saddle needn't lie beside the lowest form.", "space_group": "P6_3mc (186)", "conventional_cell_ang": [[2.69, 0.0, 0.0], [-1.345, 2.33, 0.0], [0.0, 0.0, 4.37]], "supercell_ang": [[0.0, 13.979, 0.0], [-12.106, 6.99, 0.0], [0.0, 0.0, 17.479]], "lowest_form": ["F 0.00 0.00 0.00", "Be -1.30 -0.75 -0.48", "Be 0.00 1.50 -0.48", "Be 1.30 -0.75 -0.48", "O 0.00 -1.75 -1.15", "O -1.52 0.88 -1.15", "O 1.52 0.88 -1.15", "O 1.44 -0.83 1.32", "O 0.00 1.66 1.32", "O -1.44 -0.83 1.32", "Be 0.00 -1.56 1.75", "Be -1.35 0.78 1.75", "Be 1.35 0.78 1.75", "Be 0.00 -1.60 -2.71", "Be -1.38 0.80 -2.71", "Be 1.38 0.80 -2.71", "Be 0.00 -3.16 -0.50", "Be -2.74 1.58 -0.50", "Be 2.74 1.58 -0.50", "O -2.69 -1.55 -1.00", "O 2.69 -1.55 -1.00", "O 0.00 3.11 -1.00", "O 0.00 -3.11 1.18", "O -2.70 1.56 1.18", "O 2.70 1.56 1.18", "O -1.35 -0.78 -3.22", "O 0.00 1.56 -3.22", "O 1.35 -0.78 -3.22", "Be -2.73 -1.58 1.76", "Be 2.73 -1.58 1.76", "Be 0.00 3.15 1.76", "O 0.00 -1.56 3.41", "O -1.35 0.78 3.41", "O 1.35 0.78 3.41", "Be -2.68 -1.55 -2.65", "Be 0.00 3.09 -2.65", "Be 2.68 -1.55 -2.65", "Be -2.68 -3.10 -0.47", "Be -4.03 -0.77 -0.47", "Be 2.68 -3.10 -0.47", "Be -1.35 3.88 -0.47", "Be 4.03 -0.77 -0.47", "Be 1.35 3.88 -0.47", "Be 0.00 1.57 3.91", "Be -1.36 -0.78 3.91", "Be 1.36 -0.78 3.91", "O -1.36 -3.93 -1.01", "O 1.36 -3.93 -1.01", "O -4.08 0.78 -1.01", "O -2.72 3.14 -1.01", "O 4.08 0.78 -1.01", "O 2.72 3.14 -1.01", "O -4.06 -0.78 1.19", "O -2.71 -3.13 1.19", "O 2.71 -3.13 1.19", "O -1.35 3.91 1.19", "O 4.06 -0.78 1.19", "O 1.35 3.91 1.19", "Be -1.35 -3.88 1.71", "Be -2.69 3.11 1.71", "Be -4.03 0.77 1.71", "Be 1.35 -3.88 1.71", "Be 2.69 3.11 1.71", "Be 4.03 0.77 1.71"], "highest_saddle": ["F 0.00 0.00 0.00", "Be 0.00 0.40 -1.36", "Be 0.00 -0.90 1.38", "O 0.00 0.71 1.84", "O 0.00 -1.28 -1.65", "O 1.37 1.29 -1.47", "O -1.37 1.29 -1.47", "O 1.35 -1.83 0.84", "O -1.35 -1.83 0.84", "Be 1.32 -1.85 -0.85", "Be -1.32 -1.85 -0.85", "Be 1.39 1.35 1.59", "Be -1.39 1.35 1.59", "Be 2.65 0.50 -0.80", "Be -2.65 0.50 -0.80", "O 2.66 0.52 0.86", "O -2.66 0.52 0.86", "Be 2.66 -1.04 1.38", "Be -2.66 -1.04 1.38", "O 2.67 -1.05 -1.36", "O -2.67 -1.05 -1.36", "Be 1.34 2.80 -0.81", "Be -1.34 2.80 -0.81", "O 1.35 2.83 0.86", "O -1.35 2.83 0.86", "O 0.00 -1.16 3.14", "Be 0.00 -1.16 -3.18", "Be 0.00 0.53 3.41", "O 0.00 0.49 -3.56", "Be 1.39 1.30 -3.08", "Be -1.39 1.30 -3.08", "O 0.00 3.59 -1.35", "O 1.57 1.40 3.23", "O -1.57 1.40 3.23", "Be 0.00 3.59 1.40", "Be 1.34 -3.36 1.38", "Be -1.34 -3.36 1.38", "O 1.36 -3.42 -1.36", "O -1.36 -3.42 -1.36", "Be 2.69 -1.06 -3.02", "Be -2.69 -1.06 -3.02", "O 2.70 -1.04 3.05", "O -2.70 -1.04 3.05", "O 0.00 -4.16 0.84", "Be 0.00 -4.17 -0.81", "Be 1.34 -1.84 3.59", "Be -1.34 -1.84 3.59", "O 1.39 -1.87 -3.63", "O -1.39 -1.87 -3.63", "O 4.03 1.27 -1.34", "O -4.03 1.27 -1.34", "Be 4.03 1.28 1.39", "Be -4.03 1.28 1.39", "Be 4.02 -1.83 -0.81", "Be -4.02 -1.83 -0.81"]}, "warnings_in_any_run_including_those_set_aside": {"cutoff_below_recommended": "The cutoff of 420 eV is below the recommended 500 eV.", "neb_end_point": "The last end point has a residual force of 0.16 eV/Å, so the barrier from this end point is underestimated.", "lost_moment": "An atom or the cell lost its initial magnetic moment.", "barrier_in_doubt": "The path is highest at an end point, so it has no barrier, to the accuracy of force_tolerance."}, "run_times": ["a first look at one charge, with several r²SCAN relaxations side by side, in our DFT code (145 atoms): 133 s on 16 vCPUs (AMD EPYC).", "a stretch of the search, which is many r²SCAN relaxations and elastic bands, in our DFT code, 2 runs (145 to 433 atoms): 1,891 to 3,078 s each on 16 vCPUs (AMD EPYC).", "r²SCAN single point, in our DFT code, 2 runs (145 atoms): 17 to 22 s each on 16 vCPUs (AMD EPYC).", "r²SCAN single point, at the higher cutoff and on the finer mesh, in our DFT code, 4 runs (433 atoms): 68 to 80 s each on 16 vCPUs (AMD EPYC).", "relaxations in r²SCAN and then in HSE06, in our DFT code, 2 runs (145 atoms): 86 to 93 s each on 16 vCPUs (AMD EPYC).", "elastic bands in r²SCAN and then in HSE06, with their ends' relaxations, in our DFT code, 2 runs (145 atoms): 287 to 324 s each on 16 vCPUs (AMD EPYC).", "HSE06 single point, in our DFT code (145 atoms): 47 s on 16 vCPUs (AMD EPYC).", "r²SCAN single points that test a closed shell against spin-polarised states, in our DFT code, 3 runs (145 to 433 atoms): 34 to 192 s each on 16 vCPUs (AMD EPYC)."]}